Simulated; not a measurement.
{"formula": "SiC", "space_group": "P6_3mc", "property": "point defect", "of": {"defect": "Si on C's site"}, "method": {"name": "r²SCAN supercell at one k-point, searched from several starting structures in PBEsol, corrected for its size, and set against HSE06's band edges", "program": "VASP 6.6.1, with our DFT code for the band edges and the permittivity, and pydefect 0.10.1 for the correction", "known_error": "This sort of defect wasn't checked systematically, but donors' levels deeper than 0.1 eV were 0.4 eV from measured ones on average, and anion vacancies' 0.6 eV; formation energies were 0.5 eV off for Schottky and Frenkel pairs, nearly all in halides, and a like calculation of neutral oxygen vacancies was 0.8 eV off."}, "notes": ["Charges from +4 to −2 were calculated, in a supercell of 64 atoms whose images lie 9.6 Å apart. There, at one mean-value k-point, away from Γ, VASP relaxed 29 defect structures with PBEsol, and then, with r²SCAN, the best at each charge that the defect held. A relaxation stops, often at its first step in the second functional, once it is predicted to gain under 4 meV more in the first or 8 meV in the second, and that gain is counted. One that runs out of steps may have up to 50 meV left. The size correction (after Kumagai and Oba) uses a static permittivity of 9.6 to 10.7 by axis.", "An electron that might trap itself beside it wasn't sought. Only the nearest neighbours are listed, so longer bonds may be left out.", "The remaining notes are on the crystal's structure and ground state.", "The gap in r²SCAN is typically 20 to 30% too narrow, by our tests."], "caution": "Some of these results are doubtful; see the notes after them.", "values": {"stable_charges": null, "transition_levels": null, "formation_energy_with_fermi_level_at_valence_band_top_eV": null, "formation_energy_with_fermi_level_in_mid_gap_eV": null}, "structure": {"cell": {"a": 3.075, "c": 5.048}, "sites": [["Si", "2b", "1/3", "2/3", 0], ["C", "2b", "1/3", "2/3", 0.3758]], "relaxed_in": "r²SCAN", "starting_structure": "a measured one from the Crystallography Open Database"}, "ground_state": {"method": "r²SCAN", "program": "our DFT code", "energy_above_hull_meV_per_atom": 0, "magnetic_order": "none"}, "notes_on_the_results": {"notes": ["The band edges are HSE06's, by our DFT code, 3.2 eV apart. Aligned by the mean electrostatic potential, HSE06's valence-band top lies 0.48 eV below r²SCAN's, and its conduction-band bottom 0.02 eV above r²SCAN's, whose gap is 2.66 eV with the supercell's settings. Unless it is said below, a deep level stays put while those edges move, so its depth changes by that edge's shift.", "The defect's levels aren't settled, since the search for a trapped hole found only one that has at most a quarter of its orbital on any one atom, and whose depth this method can't give. Such a carrier can still be a small polaron that one atom shares with its neighbours. By r²SCAN or r²SCAN+rVV10, with the self-interaction taken out, most that we examined had over two thirds of their orbital on seven atoms.", "What follows is what came out all the same, and none of it is settled. The states that are counted give no level in the gap. But one of the defect's orbitals is on the border between those that move with their band edge and those that don't, which leaves its donor level and its deepest level unsettled.", "At a charge of 0, it has 4 Si at 2.14 Å, where C had 4 Si at 1.89 Å.", "Formation energy, not settled: 3.90 eV with the Fermi level in mid-gap (3.90 eV at the valence-band top and 3.90 eV at the conduction-band bottom), under the conditions of growth that favour the defect most, with chemical potentials, counted from the elements at 0 K, of 0.00 eV for Si and −0.59 eV for C, in equilibrium with elemental Si. Under the conditions that favour it least, it costs 1.18 eV more.", "These further numbers aren't settled. A state at a charge of +1 isn't counted, since a carrier might trap itself more deeply. If it is counted, then by r²SCAN's own states, at +4, +3, +2, +1, 0 and −2, (+1/0) lies 0.14 eV above the valence-band top. A carrier in a wide orbital is counted from its band edge there, and moves with it from r²SCAN to HSE06. The energy of a hole in a wide orbital depends on the cell. At its one k-point, the perfect crystal's highest filled level lies 0.21 eV below the valence-band top. At a charge of +1 the search for a trapped hole found one that is bound by 0.43 eV, but only 23% of it lies on its leading atom. The distortion that traps the hole costs 0.55 eV, so that its light would peak at 2.18 eV.", "Another form of this crystal is 4 meV per atom lower, so this one may be unstable to a distortion that this supercell can't hold.", "The remaining notes are on the crystal's structure and ground state.", "Another structure of this formula is level with the crystal within the error of its estimate. The estimate rests on a stored DFT result in VASP's r²SCAN, shifted by a fit to the scale of our DFT code's r²SCAN. Only the shift depends on a structure that a learned potential relaxed."]}, "run_times": {"this_property": ["Our DFT code, r²SCAN single point (4 atoms, 320 k-points): 3 s on 4 vCPUs (AMD EPYC).", "Our DFT code, HSE06 single point with band energies (4 atoms, 320 k-points, bands at 1 k-point): 7 s on 16 vCPUs (AMD EPYC).", "Our DFT code, r²SCAN single point with band energies (4 atoms, 600 k-points, bands at 4 k-points): 3 s on 4 vCPUs (AMD EPYC).", "Our DFT code, r²SCAN DFPT Γ-point phonons, permittivity and Born charges with their ground state (4 atoms, 320 k-points, 320-point k-mesh for the density and further k-points of its own for the field's response): 12 s on 4 vCPUs (AMD EPYC).", "pydefect, finite-size charge corrections, 35 runs: 1 to 3 s each on 4 vCPUs (AMD EPYC), summing to 76 s.", "Its runs, timed or not, include those on the perfect crystal, and any on an element, but not those behind its hull of competing phases."]}}